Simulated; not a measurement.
{"step": "TaH3(Cp)* → TaH2(Cp)* + H*", "abbreviations": {"Cp": "cyclopentadienyl, C5H5"}, "face": "TaSi₂(10-12)", "about": "Part of a network of reactions for the thermal atomic layer deposition of TaSi2 on itself. The slab was cut from the crystal at rev-vdW-DF2's lattice (a = 4.800, c = 6.586 Å), and is 7.6 Å thick, with its lowest 52% of atoms held and Si outermost. In rev-vdW-DF2 it had the lowest surface energy of 24 endings of 6 low-index faces that aren't polar, each in its smallest cell, at chemical potentials midway between those of the film's equilibria with its two neighbouring solids. In rev-vdW-DF2's tests of this slab with Cl, CO and an adatom, a finer k-mesh than the energies' moved an energy of adsorption by up to 0.009 eV (0.6%), a wider cell (where the site was the same) by 0.01 eV (0.7%), and more held layers by 0.06 eV (3.8%), where the percentages are of those energies' mean size.", "method": "Plane-wave PAW DFT in our DFT code. rev-vdW-DF2 made the structures and vibrations, from starts that learned potentials proposed, and r²SCAN+rVV10, optB88-vdW and RPBE are single points on those structures. optB88-vdW is close kin to rev-vdW-DF2, so their agreement shows little, and RPBE has no dispersion, so it binds large fragments too weakly. A star marks what is adsorbed. Each fragment is alone in its cell on a clean face, where a film that grows is crowded and rough. Energies are electronic, with no zero-point energy unless they say so. The slab is Ta27Si60, with its lowest 45 atoms held, in a cell of 1.53 nm² by 25 Å, with a dipole correction. Its k-mesh is 2×2 shifted for structures and 3×3 shifted for energies, which are extrapolated from a Gaussian smearing of 0.2 eV. Each energy had a search for lower electronic states. rev-vdW-DF2's also tested for a magnet, and the other methods have spin only where it found one. Wavenumbers are with the slab held still, so by the reduced mass the stretch of a bond to one of its atoms is too low, by up to about half where that atom is much the lighter. Reactants and products are each at their lowest found, and apart, from runs that aren't among those timed here. Atoms count as bonded within 1.22 times the sum of their covalent radii plus 0.1 Å, and hollows of different stacking aren't told apart.", "search": "The learned potential PET-MAD began 18 scans and 40 guesses with the bonds half made, and refined the lowest, which it also tried at 24 other places. Another learned potential climbed from 32 copies of the lowest tops. DFT tried 4 of the lowest paths, and a lower one may exist. Moves between sites and conformers are taken to be faster than the step. One calculator jumped between all these structures, which is the likely cause of any warning on its trajectory's energy.", "known_errors": ["Against 15 barriers of small molecules on Ru, Rh, Ir and NiAl, derived from measurements (three are those of functionals that match molecular beams, one of them RPBE), the mean absolute error was 0.41 eV (46% of the mean size) in rev-vdW-DF2, 0.50 (55%) in r²SCAN+rVV10, 0.35 (39%) in optB88-vdW and 0.16 (18%) in RPBE. On average rev-vdW-DF2 put the 7 from the gas 0.56 eV (77%) too low, the 5 splittings on the surface 0.29 eV (31%) too low and the 3 recombinations 0.28 eV (22%) too high. In rev-vdW-DF2, 29 differences between them of over 0.2 eV (0.87 on average) were 58% off, and 86% had the right sign. So rev-vdW-DF2 missed our pass mark (0.2 eV and 25%, with differences under 50% off and 85% right in sign). RPBE met it. Trends between faces are barely tested. No measured case had a halogen, a precursor or a large ligand, or was on Mo or a silicide.", "In all 26 whole reactions that were checked against tabulated enthalpies (of metal halides, carbonyls and RuO₄), all four methods put the way from the gaseous precursor to the film too far uphill, by a mean 1.6 to 1.9 eV a molecule (47% to 57% of the mean size). Their spread doesn't show this error, and how it's shared among the steps is unknown.", "A random 162 steps were searched again on PET-MAD alone, about three times as hard and from another seed. In rev-vdW-DF2 its top was over 0.1 eV lower (about 14% of a typical barrier) in 24, and that much higher in 11. Only 10 of the lower ones were converged saddles that lead to the products, and those were at most 0.5 eV lower.", "As a test of the program alone, VASP made r²SCAN+rVV10 single points on the same structures for 1099 steps of smaller fragments without spin. Its barriers differed from our DFT code's by a mean 0.004 eV (0.6% of their mean size), and by at most 0.03."], "outcome": "The top is a saddle that was converged on DFT's forces, with a negative curvature along its mode. DFT relaxations from its two sides gave the structures before and after it. Those could stop at 0.05 eV/Å, so either may be a shelf and no true minimum.", "top_above_the_reactants_eV": {"rev-vdW-DF2": 0.31, "r²SCAN+rVV10": 0.37, "optB88-vdW": 0.26, "RPBE": 0.22, "range": "0.15 eV, 52% of their mean size (0.11 eV without RPBE)"}, "reaction_energy_eV": {"rev-vdW-DF2": -0.61, "r²SCAN+rVV10": -0.7, "optB88-vdW": -0.62, "RPBE": -0.65, "range": "0.09 eV, 14% of their mean size (0.09 eV without RPBE)", "signs": "agree"}, "rates": {"about": "By transition-state theory, at kT/h over the highest in free energy of the top and the two sides, with no tunnelling, diffusion or count of equivalent paths. Where two fragments meet, a constant is per site, and is to be multiplied by both coverages. The adsorbate's atoms vibrate harmonically on a rigid slab, with imaginary modes and those under 50 cm⁻¹ raised to that, which understates the entropy of what is loosely bound.", "°C": [200, 300, 400], "forward": {"rev-vdW-DF2_zero_point_change_to_the_top_eV": -0.01, "rev-vdW-DF2_prefactor_over_the_top_at_300_°C_per_s": "8.8e+12", "log10_rate_constant_per_s": {"rev-vdW-DF2": [9.7, 10.3, 10.8], "r²SCAN+rVV10": [9.1, 9.8, 10.4], "optB88-vdW": [10.3, 10.8, 11.2], "RPBE": [10.7, 11.2, 11.5], "range": [1.6, 1.4, 1.1], "range_without_RPBE": [1.2, 1.0, 0.8]}}, "backward": {"rev-vdW-DF2_zero_point_change_to_the_top_eV": -0.03, "rev-vdW-DF2_prefactor_over_the_top_at_300_°C_per_s": "1.0e+13", "log10_rate_constant_per_s": {"rev-vdW-DF2": [3.5, 5.2, 6.4], "r²SCAN+rVV10": [2.0, 3.9, 5.3], "optB88-vdW": [4.0, 5.6, 6.7], "RPBE": [4.1, 5.7, 6.8], "range": [2.1, 1.8, 1.5], "range_without_RPBE": [2.0, 1.7, 1.4]}}}, "in_rev-vdW-DF2": {"apart": {"TaH3(Cp)*": "Ta to 3 Si and 3 Ta; H to 1 Ta; H to 2 Ta; H to 1 Si and 1 Ta", "TaH2(Cp)*": "Ta to 3 Si and 3 Ta; H to 2 Ta; H to 1 Ta", "H*": "H to 1 Si and 1 Ta"}, "along_the_path": {"before": {"eV_against_the_top_on_the_structures_mesh": -0.23, "parting_Ta1–H12_Å": 1.92, "bonded": "Ta to 3 Si and 3 Ta; H to 1 Ta (×3)"}, "top": {"eV_against_the_top_on_the_structures_mesh": 0.0, "parting_Ta1–H12_Å": 2.64, "bonded": "Ta to 3 Si and 3 Ta; H to 1 Ta (×3)"}, "after": {"eV_against_the_top_on_the_structures_mesh": -0.32, "parting_Ta1–H12_Å": 3.79, "bonded": "Ta to 3 Si and 3 Ta; H to 1 Si and 1 Ta; H to 1 Ta (×2)"}}, "at_the_top": {"bonds_to_the_slab_Å": {"Ta1–Si(s)": [2.45, 2.48, 2.86], "Ta1–Ta(s)": [3.15, 3.24, 3.26], "H12–Ta(s)": [1.84], "H13–Ta(s)": [1.93], "H14–Ta(s)": [1.91]}, "own_bonds_Å": {"Ta1–C2": 2.41, "Ta1–C4": 2.41, "C2–C4": 1.43, "Ta1–C6": 2.41, "C4–C6": 1.43, "Ta1–C8": 2.4, "C6–C8": 1.42, "Ta1–C10": 2.4, "C2–C10": 1.43, "C8–C10": 1.43, "Ta1–H13": 1.88, "Ta1–H14": 1.89}, "bader_charge_e": -0.15, "bader_charges_e": {"Ta1": 1.45, "C2": -0.14, "C4": -0.15, "C6": -0.13, "C8": -0.13, "C10": -0.15}, "work_function_eV": {"clean": 4.94, "with_it": 4.27}, "d_band_centre_of_the_bonded_atoms_when_clean_eV": 0.61, "largest_move_of_a_slab_atom_Å": 0.51, "wavenumbers_cm-1": "462i 53 68 70 112 131 160 306 323 330 409 555 594 600 703 807 814 822 825 829 887 900 997 999 1051 1052 1107 1109 1143 1247 1347 1352 1413 1414 1465 1486 1618 3139 3146 3156 3159 3168", "structure_Å": "Ta1 0.00 0.00 0.97; C2 -1.30 -0.56 2.93; H3 -2.20 -1.17 2.84; C4 -1.24 0.86 2.86; H5 -2.08 1.53 2.74; C6 0.13 1.24 3.03; H7 0.51 2.26 3.02; C8 0.90 0.06 3.20; H9 1.98 0.03 3.35; C10 0.02 -1.06 3.13; H11 0.30 -2.10 3.25; H12 -2.24 -1.36 0.67; H13 0.80 1.68 0.69; H14 1.88 -0.20 0.98; Si(s) 0.28 -0.27 -1.86; Ta(s) 1.14 2.18 -1.14; Ta(s) -2.04 -1.40 -1.15; Ta(s) 2.56 -0.70 -0.73; Si(s) -1.68 1.25 -0.36; Si(s) 0.26 -2.26 0.05"}}, "doubts": ["Some of these results are doubtful; see the notes after them."], "notes_on_the_results": {"doubts": ["TaH3(Cp)* moves an atom of the slab by 1.56 Å, so it doesn't simply lie on the face as that was cut.", "TaH2(Cp)* moves an atom of the slab by 1.53 Å, so it doesn't simply lie on the face as that was cut."]}, "run_times": ["a search for a fragment's poses with the learned potential PET-MAD (101 atoms): 655 s on 16 vCPUs (AMD EPYC).", "a search for a step's saddles with the learned potential PET-MAD (101 atoms): 882 s on 16 vCPUs (Intel Xeon).", "rev-vdW-DF2 search for a saddle and its ends in our DFT code, with the learned potential PET-MAD choosing the steps, 2 runs (101 atoms): 573 to 2,344 s each on 16 vCPUs (AMD EPYC, Intel Xeon).", "rev-vdW-DF2 relaxation of a slab in our DFT code (87 atoms): 36 s on 16 vCPUs (AMD EPYC).", "rev-vdW-DF2 single point on a slab in our DFT code, with a search for lower electronic states, 3 runs (87 to 101 atoms): 24 to 371 s each on 16 vCPUs (AMD EPYC).", "r²SCAN+rVV10 single point on a slab in our DFT code, with a search for lower electronic states, 2 runs (87 to 101 atoms): 135 to 230 s each on 16 vCPUs (AMD EPYC).", "optB88-vdW single point on a slab in our DFT code, with a search for lower electronic states, 2 runs (87 to 101 atoms): 43 to 96 s each on 16 vCPUs (AMD EPYC).", "RPBE single point on a slab in our DFT code, with a search for lower electronic states, 2 runs (87 to 101 atoms): 48 to 105 s each on 16 vCPUs (AMD EPYC, Intel Xeon).", "searches for saddles and their ends with a learned potential, and not DFT (101 atoms): 24 s on one shared H100.", "rev-vdW-DF2 force constants of an adsorbate by finite differences in our DFT code, 3 runs (101 atoms): 895 to 1,122 s each on 16 vCPUs (Intel Xeon)."]}